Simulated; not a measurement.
{"formula": "Ag2Zn3Al2", "space_group": "C2/m", "property": "relaxed structure and formation energy", "method": {"name": "r²SCAN", "program": "dft", "known_error": "On alloys and other crystals with few anions or none in our tests, it missed measured formation enthalpies by 0.05 eV per atom and volumes by 1.5% on average. Its competing phases and elements may have used any of our builds. Put on one zero, their energies agreed within 0.13 meV per atom in nine of ten, but about one magnetic run in fifty ended in another state."}, "notes": ["DFT took every step of the relaxation. No distortion of lower symmetry was looked for, except any that an order of spins or orbitals brings, so the crystal may be unstable against one.", "The hull is built from a list of measured and predicted phases of these elements, in the same method. Most of those were relaxed by a learned potential and then loosely by DFT, which in a few left the potential's cell as it was.", "In our tests the cohesive energies of 22 transition metals missed by 0.4 eV per atom on average, and a compound carries its elements' errors in proportion.", "The states at the Fermi level are averaged over about 0.1 eV.", "A label such as Zn1 counts that element's sites, in the structure's order.", "The formation energy is relative to fcc Ag, hcp Zn and fcc Al.", "Our list of phases has no other structure of this formula, so none was compared."], "caution": "Some of these results are doubtful; see the notes after them.", "values": {"formation_energy_eV_per_atom": 0.024, "energy_above_hull_meV_per_atom": 61, "cohesive_energy_eV_per_atom": 2.45, "band_gap_eV": 0.0, "states_at_fermi_level_per_eV_per_atom": 0.28, "unenhanced_sommerfeld_coefficient_mJ_per_K2_per_mol_of_atoms": 0.66, "density_g_per_cm3": 7.06, "volume_Å3_per_atom": 15.65, "magnetic_order": "none", "dimensions_of_bonding": 3, "is_polar": false, "nearest_neighbours_Å": {"Zn–Zn": 2.65, "Ag–Al": 2.67}, "neighbours": {"Ag": "5 Al (1 at 2.67, 2 at 2.76 and 2 at 2.84 Å), 5 Zn (1 at 2.72, 2 at 2.80 and 2 at 2.85 Å) and 2 Ag at 3.00 Å [cuboctahedron]", "Zn1": "8 Zn (2 at 2.65, 4 at 2.79 and 2 at 3.00 Å) and 4 Ag at 2.80 Å [cuboctahedron]", "Zn2": "7 Zn at 2.65 to 3.00 Å, 3 Ag (1 at 2.72 and 2 at 2.85 Å) and 2 Al at 2.79 Å [cuboctahedron]", "Al": "5 Ag (1 at 2.67, 2 at 2.76 and 2 at 2.84 Å), 2 Zn at 2.79 Å and 5 Al (1 at 2.79, 2 at 2.83 and 2 at 3.00 Å) [cuboctahedron]"}, "lowest_mixture_of_other_formulas": [{"formula": "AgZn2", "space_group": "Fd-3m", "share_of_atoms": 0.643, "formation_energy_eV_per_atom": -0.048, "structure_is_by_analogy": true}, {"formula": "Al", "share_of_atoms": 0.214}, {"formula": "AgAl", "space_group": "Pmmn", "share_of_atoms": 0.143, "formation_energy_eV_per_atom": -0.043, "structure_is_from": "Alexandria"}], "energy_above_that_mixture_meV_per_atom": 61}, "structure": {"cell": {"a": 8.99, "b": 3.002, "c": 8.18, "beta": 83.17}, "sites": [["Ag", "4i", 0.4319, 0, 0.2876], ["Zn", "2a", 0, 0, 0], ["Zn", "4i", 0.2825, 0, 0.8653], ["Al", "4i", 0.1461, 0, 0.4201]], "relaxed_in": "r²SCAN", "before_relaxation": {"source": "a calculated one from the Alexandria database", "space_group": "C2/m", "cell": {"a": 8.778, "b": 3.742, "c": 6.986, "beta": 91.44}, "sites": [["Ag", "4i", 0.4266, 0, 0.2883], ["Zn", "2a", 0, 0, 0], ["Zn", "4i", 0.2885, 0, 0.8695], ["Al", "4i", 0.1419, 0, 0.4153]]}}, "notes_on_the_results": {"notes": ["The crystal's relaxation moved far from the starting structure.", "Started from a learned potential's guess instead, DFT relaxes the crystal into another form, which isn't clearly lower.", "No lower state came from starting with parallel spins."]}, "run_times": {"relaxation_and_ground_state": ["The learned potential PET-MAD, first guess at the structure, which DFT may not use (7 atoms): 9 s on 4 vCPUs (AMD EPYC).", "r²SCAN single point, 9 runs (7 atoms): from 6 s (300 k-points, light settings) to 17 s (810 k-points) on 4 vCPUs (AMD EPYC), summing to 96 s.", "r²SCAN single point (7 atoms, 864 k-points): 7 s on 16 vCPUs (AMD EPYC).", "r²SCAN relaxation, 6 runs (7 atoms): from 7 s (360 k-points, 8 steps) to 25 s (384 k-points, 20 steps) on 16 vCPUs (AMD EPYC), summing to 96 s.", "r²SCAN relaxation (7 atoms, 128 k-points, 5 steps): 13 s on 4 vCPUs (AMD EPYC).", "r²SCAN single point with band energies (7 atoms, 432 k-points, bands at 590 k-points): 10 s on 16 vCPUs (AMD EPYC).", "Together these used 38 vCPU-minutes."]}}